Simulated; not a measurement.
{"formula": "Ag3Sb2F18", "space_group": "P2_1/c", "property": "one free layer's structure and bands, and the energy to peel it off the crystal", "method": {"name": "r²SCAN+rVV10, with HSE06 for the gap that is marked so", "program": "dft", "known_error": "Layers with moments or a Hubbard U are all but untested against measurement, and in our tests of r²SCAN+rVV10 on others its exfoliation energies lay within the wide scatter of measurements for three crystals and 35% under the one measurement for a fourth, the gaps of 11 monolayers were on average a fifth narrower than tunnelling spectra give on a substrate (which itself narrows them), and the ionisation energies of three dichalcogenides were within 0.15 eV of the usual values on a substrate, so that with the narrow gaps their affinities came out 0.4 to 0.6 eV too large, while wide-gap BN's ionisation energy was 1.5 eV too small. Those tests were all without HSE06."}, "notes": ["Energies are for each Å² that the layer has in the crystal.", "Here k is in the reciprocal vectors of the layer's cell.", "The layer's other figures leave out spin–orbit coupling.", "The free layer keeps the order of spins that it has within the crystal, though the crystal as a whole is antiferromagnetic, and no other was tried.", "The shortest contact between the crystal's layers is F–F.", "The layer was relaxed with about 14 Å of vacuum between its images, keeping its symmetry, and wasn't tested for distortions or unstable vibrations.", "The space group and the ground state are the bulk crystal's, as are the sizes of the errors in the later notes, though their warnings about the method hold for the layer too.", "The remaining notes are on the crystal's structure and ground state.", "Without a U, the gap in r²SCAN+rVV10 of a compound with moments on an open d shell can be several times too narrow.", "r²SCAN+rVV10 can choose the wrong magnetic order, or give one to a crystal that really has none."], "caution": "Some of these results are doubtful; see the notes after them.", "values": {"exfoliation_energy_meV_per_Å2": null, "layer_band_gap_eV": null, "layer_spacing_in_the_crystal_Å": 7.48, "shortest_contact_between_layers_Å": 2.7}, "structure": {"free_layer": {"layer_group_in_its_standard_setting": "p-1", "cell": {"a": 8.359, "b": 10.541, "gamma": 89.75}, "columns": ["element", "x", "y", "height_Å", "moment_within_its_sphere_μB"], "atoms": [["Ag", 0.8176, 0.7965, -1.169, 0.0], ["Ag", 0.683, 0.2959, -1.155, 0.0], ["Ag", 0.0, 0.5, 0.0, 0.52], ["Ag", 0.5, 0.0, 0.0, -0.52], ["Ag", 0.317, 0.7041, 1.155, 0.0], ["Ag", 0.1824, 0.2035, 1.169, 0.0], ["Sb", 0.1647, 0.967, -2.444, 0.0], ["Sb", 0.3357, 0.4669, -2.444, 0.0], ["Sb", 0.6643, 0.5331, 2.444, 0.0], ["Sb", 0.8353, 0.033, 2.444, 0.0], ["F", 0.3385, 0.0027, -3.535, 0.0], ["F", 0.1611, 0.5021, -3.533, 0.0], ["F", 0.4772, 0.5699, -3.373, 0.0], ["F", 0.022, 0.0707, -3.365, 0.0], ["F", 0.0909, 0.8206, -3.297, 0.0], ["F", 0.4106, 0.3199, -3.29, 0.0], ["F", 0.6523, 0.9242, -1.443, -0.08], ["F", 0.8483, 0.4226, -1.433, 0.08], ["F", 0.2985, 0.8658, -1.321, 0.0], ["F", 0.2034, 0.3664, -1.312, 0.0], ["F", 0.2895, 0.5993, -1.206, 0.0], ["F", 0.2103, 0.0988, -1.199, 0.0], ["F", 0.6614, 0.6707, -1.197, 0.0], ["F", 0.8395, 0.1692, -1.175, 0.0], ["F", 0.9848, 0.9319, -1.141, 0.0], ["F", 0.5161, 0.4325, -1.14, 0.0], ["F", 0.9866, 0.6709, -1.03, 0.07], ["F", 0.5138, 0.1717, -1.016, -0.07], ["F", 0.4862, 0.8283, 1.016, -0.07], ["F", 0.0134, 0.3291, 1.03, 0.07], ["F", 0.4839, 0.5675, 1.14, 0.0], ["F", 0.0152, 0.0681, 1.141, 0.0], ["F", 0.1605, 0.8308, 1.175, 0.0], ["F", 0.3386, 0.3292, 1.197, 0.0], ["F", 0.7897, 0.9012, 1.199, 0.0], ["F", 0.7105, 0.4007, 1.206, 0.0], ["F", 0.7966, 0.6336, 1.312, 0.0], ["F", 0.7015, 0.1342, 1.321, 0.0], ["F", 0.1517, 0.5774, 1.433, 0.08], ["F", 0.3477, 0.0759, 1.443, -0.08], ["F", 0.5894, 0.6801, 3.29, 0.0], ["F", 0.9091, 0.1794, 3.297, 0.0], ["F", 0.978, 0.9293, 3.365, 0.0], ["F", 0.5228, 0.4301, 3.373, 0.0], ["F", 0.8389, 0.4979, 3.533, 0.0], ["F", 0.6615, 0.9973, 3.535, 0.0]], "relaxed_in": "r²SCAN+rVV10"}, "bulk_crystal": {"cell": {"a": 8.691, "b": 8.309, "c": 9.967, "beta": 120.62}, "sites": [["Ag", "2a", 0, 0, 0], ["Ag", "4e", 0.1766, 0.1686, 0.3694], ["Sb", "4e", 0.3569, 0.6307, 0.2184], ["F", "4e", 0.1066, 0.2103, 0.6889], ["F", "4e", 0.1443, 0.5215, 0.7437], ["F", "4e", 0.1558, 0.6337, 0.2444], ["F", "4e", 0.1945, 0.1365, 0.9865], ["F", "4e", 0.2116, 0.0222, 0.5435], ["F", "4e", 0.2395, 0.7082, 0.5652], ["F", "4e", 0.4461, 0.0486, 0.8481], ["F", "4e", 0.4646, 0.1159, 0.3338], ["F", "4e", 0.4818, 0.7198, 0.8793]], "relaxed_in": "r²SCAN+rVV10", "starting_structure": "a guess, made by putting other elements into another crystal's structure, and relaxing or resizing it with learned potentials"}}, "ground_state": {"method": "r²SCAN+rVV10", "program": "dft", "energy_above_hull_meV_per_atom": 0, "magnetic_order": "antiferromagnetic"}, "notes_on_the_results": {"notes": ["The state of the free layer is in doubt, since its cell was still changing at our limit on its steps. So the relaxed layer's figures are unreliable, and none is given as a value. Its structure is given as its runs left it.", "The layer changes its shape when it's freed, with atoms moving by up to 1.8 Å.", "The layer's gap comes out indirect, with its valence top at k = (0.5, 0.5) and its conduction bottom at k = (0, 0.5), but by under 0.1 eV, too little for the method to settle.", "In HSE06, by the DFT code, at the same positions and without spin–orbit coupling, the layer's gap is 2.51 eV. The crystal's gap in HSE06 is 2.47 eV.", "In the DFT code's r²SCAN+rVV10, the layer's gap is 0.88 eV with spin–orbit coupling and 0.92 eV without. The run with the coupling was started with the spins along the layer's normal."]}, "run_times": {"this_property": ["r²SCAN+rVV10 single point, 5 runs (46 atoms, spin-polarised): from 74 s (80 k-points) to 1.7 min (12 k-points, cell with vacuum) on 16 vCPUs (Intel Xeon), summing to 7.1 min.", "r²SCAN+rVV10 relaxation in a fixed cell, 12 runs (46 atoms, 16 k-points, spin-polarised, cell with vacuum): from 2.0 min (9 steps) to 6.5 min (8 steps) on 16 vCPUs, summing to 53 min.", "r²SCAN+rVV10 single point with band energies, 5 runs (46 atoms, spin-polarised, cell with vacuum): from 2.0 min (9 k-points, bands at 18 k-points) to 8.1 min (12 k-points, bands at 62 k-points) on 16 vCPUs, summing to 26 min.", "HSE06 single point with band energies, 2 runs (46 atoms, spin-polarised): 2.0 min (20 k-points, bands at 6 k-points) and 2.3 min (4 k-points, bands at 3 k-points, cell with vacuum) on 32 vCPUs (AMD EPYC).", "r²SCAN+rVV10+SOC single point with band energies (46 atoms, 9 k-points, bands at 18 k-points, cell with vacuum): 6.4 min on 16 vCPUs (Intel Xeon).", "Together these used 27 vCPU-hours."]}}